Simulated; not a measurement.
{"formula": "BaCa2PtO5", "space_group": "Immm", "property": "electronic permittivity and Born charges", "method": {"name": "HSE06 perturbation theory, with the ions held, on the structure from r²SCAN", "program": "dft", "known_error": "In our tests of HSE06 on 19 crystals without moments, the electronic permittivity was typically 2% from the measured one, and at worst 35% too low."}, "notes": ["The indices and the reflectance, at normal incidence, hold well below the gap and above the vibrations, and the polarisability is by Clausius and Mossotti's relation. A single permittivity is a mean over directions, and the single index and the reflectance follow from the mean electronic permittivity. The principal indices are listed lowest first, and the birefringence is their spread.", "Tensors have x along a and y in the plane of a and b, and a Born tensor is that of the atom at its site's listed position, with a row for each direction of the field. An element's sites are numbered in the structure's order.", "The values leave out spin–orbit coupling."], "caution": "Some of these results are doubtful; see the notes after them.", "values": {"electronic_permittivity": 4.41, "refractive_index": 2.1, "principal_refractive_indices": [2.061, 2.103, 2.136], "birefringence": 0.075, "reflectance_below_the_gap": 0.126, "electronic_polarisability_Å3_per_formula_unit": 16.1, "electronic_permittivity_tensor": [[4.56, 0, 0], [0, 4.25, 0], [0, 0, 4.42]], "born_charges_e": [{"site": "Ba", "mean": 2.77, "tensor": [[2.97, 0, 0], [0, 3.49, 0], [0, 0, 1.85]]}, {"site": "Ca", "mean": 2.55, "tensor": [[2.26, 0, 0], [0, 2.21, 0], [0, 0, 3.17]]}, {"site": "Pt", "mean": 3.48, "tensor": [[4.59, 0, 0], [0, 2.81, 0], [0, 0, 3.03]]}, {"site": "O1", "mean": -2.72, "tensor": [[-5.4, 0, 0], [0, -1.34, 0], [0, 0, -1.43]]}, {"site": "O2", "mean": -2.16, "tensor": [[-1.67, 0, 0], [0, -2.35, 0.91], [0, 0.85, -2.45]]}]}, "structure": {"cell": {"a": 3.919, "b": 5.79, "c": 11.159}, "sites": [["Ba", "2a", 0, 0, 0], ["Ca", "4j", 0.5, 0, 0.2876], ["Pt", "2c", 0.5, 0.5, 0], ["O", "2d", 0.5, 0, 0.5], ["O", "8l", 0, 0.2346, 0.3639]], "relaxed_in": "r²SCAN", "starting_structure": "a calculated one from the Alexandria database"}, "ground_state": {"method": "r²SCAN", "program": "dft", "energy_above_hull_meV_per_atom": 33, "magnetic_order": "none"}, "notes_on_the_results": {"notes": ["Those differ slightly, which adds to the error of any difference between the runs, and can by itself fail a check.", "The field's k-mesh was a little too coarse. So HSE06's response is corrected by two thirds of the change that r²SCAN shows from that mesh to a converged one, since HSE06's electronic permittivity changed by about that share in our tests. Uncorrected, the mean electronic permittivity is 4.37.", "Where the gap without exact exchange is narrow or closed, as it is here, HSE06's electronic permittivity can be far off.", "The structure's stability wasn't tested in HSE06. In r²SCAN a vibration at Γ is imaginary, at 272i cm⁻¹.", "The remaining notes are on the crystal's structure and ground state.", "In r²SCAN, a gap as narrow as this crystal's is often half the real one, or less."]}, "run_times": {"this_property": ["HSE06 single point (9 atoms, 64 k-points): 10 s on 16 vCPUs (Intel Xeon).", "HSE06 DFPT permittivity and Born charges with their ground state (9 atoms, 64 k-points): 6.1 min on 16 vCPUs (AMD EPYC).", "r²SCAN DFPT permittivity and Born charges with their ground state (9 atoms, 64 k-points): 3.1 min on 4 vCPUs (Intel Xeon).", "r²SCAN DFPT permittivity and Born charges with their ground state (9 atoms, 192 k-points, 768-point k-mesh for the density and further k-points of its own for the field's response): 55 s on 16 vCPUs (AMD EPYC).", "Together these used 2.1 vCPU-hours."]}}